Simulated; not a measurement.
{"material": "amorphous SiO₂/largely crystalline HfO₂ with an oxide layer of 75% Ti and 25% Sn", "family": "dipole layers between amorphous silica and largely crystalline hafnia", "design": {"dopant": "Sn", "codopant": "Ti", "share": 75}, "added_cations_1e14_per_cm2": {"Sn": 1.81, "Ti": 5.44}, "method": "Learned potentials made this structure. NEP89 quenched the two films, and PET-MAD relaxed them, and then, with every mass set to 25 u, melted the middle of the stack at 5000 K, held it at 3200 K for 4.5 ps, cooled it to 1400 K in 9 ps and then to 100 K, and relaxed it. r²SCAN at 500 eV (PAW, Γ point, dipole correction) then relaxed it for up to 12 steps, towards 0.12 eV/Å. Atoms tagged 0 stayed where the potentials put them, and those tagged 2 moved as one body. The undoped stacks' and crystalline oxides' values were calculated beforehand in the DFT code, with the same PAW files. A threshold shift is the vacuum step of a blank, which is the same stack with a layer of HfO₂, less this stack's.", "check_against_measurements": "This method missed its check: for six elements, differences between mean shifts were 0.32 V off, where 0.25 was allowed and predicting no change gives 0.44. That supports a large change's direction, and not its size. The other quantities are unchecked. No measured shift was compared for Sn. Measured with Ti alone, in other stacks: about +0.25 V for 1 nm of its oxide (Maeng et al., Applied Physics Letters 96, 082905, 2010).", "limits": "There is no silicon channel, gate metal or fixed charge, and the layer was put at the interface by hand. The potentials have no explicit long-range electrostatics. PET-MAD's energies favour large dipoles more than r²SCAN's do, so it probably exaggerates differences between layers. The slab's free faces can set its gap. The melt's height is fixed by an assumed volume for each oxide, which the added thickness mostly repeats.", "note": "This is one small glass. Its step scatters from glass to glass by 0.6 to 1.2 V, depending on the layer, so only the mean of many is a prediction. A state's shares are as the DFT code divides it among the atoms, and another division would give other shares.", "zero_of_the_shifts": "The blank only adds HfO₂ to HfO₂, which should shift nothing, yet its vacuum step lies 0.26 ± 0.05 V from that of the stack with no layer, for an unknown cause. So the zero of these shifts is unsure by about that much, and those from the blank were mostly more negative than the measured ones. This layer's mean shift is negative from the blank and positive from the stack with no layer, so the calculation doesn't show which way it moves a threshold.", "threshold_shift_of_all_cells_V": {"mean": -0.15, "standard_error": 0.065, "cells": 123, "mean_from_the_stack_with_no_layer": 0.126}, "r2SCAN": {"vacuum_step_hafnia_less_silica_eV": -0.333, "slab_gap_eV": 2.902, "highest_filled_state_shares": {"O": 0.95, "Si": 0.0, "Hf": 0.05, "Sn": 0.0, "Ti": 0.0}, "lowest_empty_state_shares": {"O": 0.25, "Si": 0.01, "Hf": 0.01, "Sn": 0.06, "Ti": 0.66}, "threshold_shift_V": -1.595, "largest_force_left_eV_per_angstrom": 0.11, "dopants": {"Sn": {"effective_coordination_number": 4.4, "oxygen_bond_angstrom": 1.972, "share_of_its_oxygens_on_Si": 0.56, "share_of_its_oxygens_on_Hf": 0.22}, "Ti": {"effective_coordination_number": 4.34, "oxygen_bond_angstrom": 1.858, "share_of_its_oxygens_on_Si": 0.31, "share_of_its_oxygens_on_Hf": 0.54}}, "Si_O_Si_bridges": 41, "oxygens_on_one_Si": 14, "O_O_bonds": 0}, "structure_from_the_learned_potentials": {"cell_angstrom": [10.5, 10.5, 29.0], "elements": "O O O O Si O O Si Si Si O O Si O O O O Si Si O O O O O Si Si O Si O O O O O Si Si Si O Si Si Si Si O O O O O O Si O O O O O O O O O O Si Si Si O O Si O O Si O O O Si O O O O O Hf O O Hf O O O O Hf O O O O O O O Hf O Hf O Hf O O Hf O O Hf Hf Hf Hf O Hf Hf O O Hf O O Hf O O O O O O Hf Hf O Hf O O O O O Hf Hf Hf O O Hf O Hf O O Hf O O O Sn O O O O Ti O Ti O Ti O Ti O O Ti O Ti O Sn O O O O O", "tags": "101101000001100010010001011001010111111110001101100101011110111010010001211112222122122111112211122211121112211212122121211121121212222212211222111111111111111111111111", "positions_angstrom": [[2.268, 6.575, 10.199], [8.428, 9.501, 7.328], [1.514, 2.556, 9.244], [2.069, 4.063, 11.312], [6.46, 1.243, 5.851], [6.729, 6.488, 11.288], [7.334, 5.438, 5.568], [0.918, 10.482, 6.365], [5.293, 10.36, 8.096], [8.407, 6.592, 6.026], [3.147, 2.494, 5.934], [8.708, 5.11, 12.348], [7.504, 7.934, 11.145], [2.041, 4.934, 5.904], [6.105, 4.55, 7.818], [6.341, 0.931, 7.444], [4.949, 10.333, 9.663], [0.314, 2.493, 8.178], [7.405, 8.448, 8.023], [10.178, 1.117, 14.096], [0.814, 1.424, 7.088], [8.409, 8.034, 5.196], [5.873, 8.886, 7.635], [4.417, 5.065, 10.111], [0.693, 5.272, 6.772], [6.359, 0.015, 12.641], [5.529, 1.171, 11.736], [3.574, 0.929, 5.979], [9.287, 2.164, 8.571], [5.393, 2.748, 9.6], [3.861, 0.274, 7.455], [7.624, 0.854, 13.121], [2.281, 0.068, 5.467], [0.699, 9.59, 9.177], [6.74, 1.984, 16.507], [1.422, 2.565, 10.842], [8.158, 1.144, 16.494], [0.812, 6.643, 9.493], [9.29, 1.491, 10.07], [7.088, 5.185, 12.222], [3.917, 9.559, 13.829], [7.872, 6.982, 7.519], [10.147, 10.115, 5.417], [5.003, 0.852, 5.181], [6.757, 9.152, 11.881], [0.259, 8.128, 9.648], [0.218, 3.897, 7.437], [6.34, 2.335, 10.87], [2.12, 10.004, 9.83], [9.927, 5.966, 6.001], [1.153, 6.205, 8.0], [5.443, 10.083, 13.889], [7.592, 0.254, 5.191], [3.737, 8.026, 14.302], [3.555, 4.084, 7.945], [7.748, 1.589, 10.502], [3.325, 5.861, 12.454], [6.619, 3.733, 11.641], [9.778, 6.214, 11.832], [6.264, 4.364, 6.186], [3.082, 5.427, 10.925], [10.023, 0.058, 9.79], [10.247, 5.742, 10.315], [4.898, 4.13, 8.858], [10.324, 2.299, 11.107], [6.743, 2.852, 5.736], [3.355, 4.049, 6.319], [4.182, 3.382, 13.404], [0.94, 9.397, 7.569], [4.732, 4.597, 5.631], [8.635, 9.6, 5.718], [7.587, 8.409, 9.612], [4.6, 9.537, 22.003], [2.296, 5.347, 14.707], [2.993, 0.098, 14.612], [8.418, 6.053, 18.245], [9.795, 4.534, 18.571], [7.369, 0.791, 23.763], [2.071, 9.535, 21.797], [0.829, 2.538, 23.386], [7.369, 7.793, 23.775], [5.718, 6.272, 18.163], [7.369, 4.286, 23.769], [4.926, 4.291, 23.812], [4.558, 0.538, 18.232], [4.926, 7.785, 23.814], [4.604, 2.54, 21.998], [2.314, 4.28, 18.091], [6.104, 0.876, 19.507], [6.868, 2.743, 15.057], [3.401, 4.349, 20.217], [10.426, 4.399, 16.674], [6.074, 2.538, 23.392], [9.848, 9.537, 22.006], [4.542, 4.469, 18.263], [0.922, 1.04, 19.222], [7.312, 2.619, 19.625], [4.927, 0.79, 23.814], [7.32, 6.046, 21.814], [6.073, 9.537, 23.395], [3.548, 9.538, 12.205], [5.449, 1.029, 16.534], [9.656, 0.543, 18.306], [0.824, 6.038, 23.388], [2.201, 2.622, 19.582], [1.963, 9.682, 19.677], [8.39, 9.377, 18.108], [3.486, 7.788, 22.283], [6.068, 6.039, 23.395], [9.093, 2.552, 18.51], [8.439, 4.365, 20.197], [8.733, 7.789, 22.296], [2.498, 1.582, 11.498], [7.319, 9.539, 21.81], [7.028, 6.028, 19.72], [4.603, 6.04, 21.995], [10.181, 4.292, 23.816], [8.53, 0.641, 20.099], [2.122, 7.791, 23.761], [3.201, 9.475, 18.14], [9.849, 6.041, 22.002], [2.062, 5.863, 19.657], [7.083, 9.485, 19.667], [3.27, 0.747, 20.163], [3.489, 4.289, 22.28], [5.979, 4.243, 19.786], [4.304, 4.272, 16.218], [2.076, 2.54, 21.797], [8.401, 7.787, 20.145], [2.122, 4.285, 23.754], [1.367, 0.997, 15.162], [3.491, 0.788, 22.28], [8.737, 4.29, 22.295], [10.182, 0.789, 23.815], [9.852, 2.542, 22.002], [0.828, 9.535, 23.387], [0.184, 9.123, 19.01], [8.739, 0.789, 22.292], [2.122, 0.786, 23.751], [0.15, 10.366, 16.458], [1.738, 4.006, 16.231], [2.073, 6.044, 21.801], [10.18, 7.786, 23.819], [7.324, 2.544, 21.808], [5.49, 4.079, 14.712], [3.384, 6.363, 18.205], [0.744, 4.079, 19.918], [9.938, 7.502, 16.653], [6.578, 3.078, 17.694], [8.576, 0.68, 14.644], [0.304, 6.447, 18.982], [2.586, 4.073, 13.31], [3.031, 7.821, 20.152], [4.591, 7.767, 18.744], [0.942, 8.56, 14.324], [9.482, 7.725, 18.453], [5.801, 7.762, 20.168], [3.94, 2.462, 18.456], [10.125, 8.816, 15.525], [1.616, 2.918, 14.279], [3.494, 0.13, 10.802], [8.984, 7.644, 11.763], [2.107, 7.089, 13.728], [8.586, 9.384, 14.759], [6.398, 5.433, 13.662], [0.588, 6.241, 12.745], [5.664, 9.212, 18.178], [1.755, 2.074, 16.721]]}, "structure_after_r2SCAN": {"cell_angstrom": [10.5, 10.5, 29.0], "elements": "O O O O Si O O Si Si Si O O Si O O O O Si Si O O O O O Si Si O Si O O O O O Si Si Si O Si Si Si Si O O O O O O Si O O O O O O O O O O Si Si Si O O Si O O Si O O O Si O O O O O Hf O O Hf O O O O Hf O O O O O O O Hf O Hf O Hf O O Hf O O Hf Hf Hf Hf O Hf Hf O O Hf O O Hf O O O O O O Hf Hf O Hf O O O O O Hf Hf Hf O O Hf O Hf O O Hf O O O Sn O O O O Ti O Ti O Ti O Ti O O Ti O Ti O Sn O O O O O", "tags": "101101000001100010010001011001010111111110001101100101011110111010010001211112222122122111112211122211121112211212122121211121121212222212211222111111111111111111111111", "positions_angstrom": [[2.281, 6.497, 10.251], [8.428, 9.501, 7.328], [1.509, 2.583, 9.257], [2.104, 3.997, 11.423], [6.46, 1.243, 5.851], [6.76, 6.525, 11.435], [7.334, 5.438, 5.568], [0.918, 10.482, 6.365], [5.293, 10.36, 8.096], [8.407, 6.592, 6.026], [3.147, 2.494, 5.934], [8.763, 5.147, 12.439], [7.552, 7.949, 11.185], [2.041, 4.934, 5.904], [6.105, 4.55, 7.818], [6.341, 0.931, 7.444], [4.995, 10.382, 9.67], [0.314, 2.493, 8.178], [7.405, 8.448, 8.023], [10.338, 0.966, 14.437], [0.814, 1.424, 7.088], [8.409, 8.034, 5.196], [5.873, 8.886, 7.635], [4.402, 5.018, 10.143], [0.693, 5.272, 6.772], [6.47, 0.044, 12.739], [5.663, 1.211, 11.833], [3.574, 0.929, 5.979], [9.287, 2.164, 8.571], [5.447, 2.768, 9.626], [3.861, 0.274, 7.455], [7.734, 0.767, 13.38], [2.281, 0.068, 5.467], [0.702, 9.56, 9.18], [7.03, 1.949, 16.853], [1.466, 2.543, 10.862], [8.431, 1.126, 16.697], [0.842, 6.601, 9.521], [9.322, 1.482, 10.076], [7.141, 5.198, 12.334], [3.966, 9.491, 13.793], [7.872, 6.982, 7.519], [10.147, 10.115, 5.417], [5.003, 0.852, 5.181], [6.882, 9.223, 11.901], [0.294, 8.093, 9.649], [0.218, 3.897, 7.437], [6.396, 2.372, 10.915], [2.13, 9.974, 9.813], [9.927, 5.966, 6.001], [1.153, 6.205, 8.0], [5.475, 10.044, 13.903], [7.592, 0.254, 5.191], [3.812, 7.958, 14.26], [3.555, 4.084, 7.945], [7.803, 1.612, 10.557], [3.353, 5.768, 12.55], [6.674, 3.775, 11.676], [9.836, 6.229, 11.889], [6.264, 4.364, 6.186], [3.087, 5.364, 11.018], [10.024, 0.037, 9.764], [10.281, 5.716, 10.37], [4.898, 4.13, 8.858], [10.376, 2.24, 11.129], [6.743, 2.852, 5.736], [3.355, 4.049, 6.319], [4.319, 3.332, 13.711], [0.94, 9.397, 7.569], [4.732, 4.597, 5.631], [8.635, 9.6, 5.718], [7.563, 8.37, 9.62], [5.148, 9.372, 22.508], [2.482, 5.251, 14.906], [3.008, 0.002, 14.571], [8.956, 5.885, 18.76], [10.328, 4.366, 19.038], [7.917, 0.626, 24.268], [2.619, 9.371, 22.302], [1.377, 2.373, 23.89], [7.916, 7.628, 24.28], [6.258, 6.097, 18.676], [7.916, 4.121, 24.274], [5.473, 4.127, 24.316], [5.071, 0.371, 18.721], [5.473, 7.621, 24.319], [5.152, 2.375, 22.503], [2.848, 4.096, 18.54], [6.644, 0.734, 19.981], [7.006, 2.756, 15.418], [3.942, 4.199, 20.697], [11.002, 4.276, 17.17], [6.622, 2.373, 23.897], [10.395, 9.372, 22.511], [5.059, 4.295, 18.719], [1.498, 0.91, 19.636], [7.814, 2.465, 20.095], [5.475, 0.625, 24.319], [7.868, 5.881, 22.319], [6.62, 9.372, 23.9], [3.6, 9.489, 12.175], [5.802, 0.908, 16.961], [10.217, 0.391, 18.825], [1.371, 5.873, 23.893], [2.754, 2.474, 20.106], [2.514, 9.518, 20.179], [8.912, 9.275, 18.605], [4.034, 7.623, 22.788], [6.616, 5.874, 23.9], [9.555, 2.376, 18.913], [8.978, 4.181, 20.684], [9.281, 7.625, 22.801], [2.581, 1.556, 11.456], [7.866, 9.374, 22.315], [7.566, 5.847, 20.23], [5.151, 5.875, 22.5], [10.729, 4.127, 24.321], [9.082, 0.495, 20.608], [2.67, 7.626, 24.266], [3.71, 9.33, 18.629], [10.397, 5.876, 22.507], [2.595, 5.698, 20.149], [7.627, 9.347, 20.176], [3.814, 0.58, 20.662], [4.037, 4.124, 22.785], [6.502, 4.066, 20.272], [4.613, 4.275, 16.595], [2.623, 2.376, 22.302], [8.946, 7.639, 20.63], [2.67, 4.12, 24.259], [1.573, 0.951, 15.436], [4.038, 0.623, 22.785], [9.284, 4.125, 22.8], [10.73, 0.624, 24.319], [10.399, 2.377, 22.507], [1.375, 9.371, 23.892], [0.718, 8.997, 19.514], [9.287, 0.624, 22.797], [2.67, 0.621, 24.256], [0.518, 10.306, 16.862], [2.304, 3.914, 16.641], [2.62, 5.88, 22.306], [10.728, 7.621, 24.324], [7.872, 2.379, 22.313], [5.658, 4.058, 14.971], [3.917, 6.197, 18.706], [1.282, 3.919, 20.378], [10.316, 7.43, 17.146], [6.977, 2.97, 18.121], [8.714, 0.521, 14.919], [0.847, 6.298, 19.443], [2.696, 3.965, 13.513], [3.573, 7.661, 20.648], [5.142, 7.585, 19.262], [1.034, 8.326, 14.718], [10.023, 7.568, 18.972], [6.35, 7.59, 20.677], [4.448, 2.3, 18.94], [10.354, 8.749, 15.999], [1.763, 2.839, 14.502], [3.507, 0.08, 10.784], [9.052, 7.66, 11.755], [2.167, 6.961, 13.893], [8.788, 9.248, 15.201], [6.487, 5.362, 13.803], [0.653, 6.275, 12.797], [6.189, 9.065, 18.712], [2.307, 1.979, 16.912]]}, "run_times": ["melt and quench of 2 cells with the learned potential PET-MAD, 64 runs (168 atoms): 2,200 to 5,316 s each on 4 vCPUs (AMD EPYC, Intel Xeon).", "r²SCAN relaxation, 128 runs (168 atoms): 105 to 1,274 s each on 16 vCPUs (AMD EPYC, Intel Xeon).", "HSE06 single point, 4 runs (168 atoms): 670 to 1,073 s each on 16 vCPUs (AMD EPYC, Intel Xeon)."]}